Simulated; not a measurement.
{"formula": "Cu5AgZn6", "space_group": "Cmmm", "property": "electric field gradients and quadrupole couplings", "method": {"name": "r²SCAN", "program": "dft", "known_error": "In our tests on 74 crystals, 83 quadrupole couplings of various elements lay typically 10% from the measured ones, and within 25% four times in five, though small ones can be far off."}, "notes": ["The gradients are for atoms at rest. Vzz is the tensor's principal value of largest size. A coupling is the size of eQVzz/h, for the isotope's tabulated quadrupole moment Q (Stone, IAEA, INDC(NDS)-0833, 2021). A site's number counts its element's sites in the structure's order."], "caution": "Some of these results are doubtful; see the notes after them.", "structure": {"cell": {"a": 3.902, "b": 11.739, "c": 6.805}, "sites": [["Cu", "2a", 0, 0, 0], ["Cu", "4i", 0, 0.3338, 0], ["Cu", "4j", 0, 0.3286, 0.5], ["Ag", "2d", 0, 0, 0.5], ["Zn", "4l", 0, 0.5, 0.2366], ["Zn", "8n", 0, 0.1702, 0.2421]], "relaxed_in": "r²SCAN", "starting_structure": "a calculated one from the Alexandria database"}, "values": {"sites": {"Cu1": {"Vzz_1e21_V_per_m2": 1.89, "asymmetry": 0.03, "Vzz_axis": "along c", "isotope": "63Cu", "quadrupole_coupling_size_MHz": 10.1, "highest_NQR_line_MHz": 5.03}, "Cu2": {"Vzz_1e21_V_per_m2": 1.63, "asymmetry": 0.06, "Vzz_axis": "along c", "isotope": "63Cu", "quadrupole_coupling_size_MHz": 8.65, "highest_NQR_line_MHz": 4.33}, "Cu3": {"Vzz_1e21_V_per_m2": 1.75, "asymmetry": 0.04, "Vzz_axis": "along c", "isotope": "63Cu", "quadrupole_coupling_size_MHz": 9.3, "highest_NQR_line_MHz": 4.65}, "Ag": {"Vzz_1e21_V_per_m2": 2.56, "asymmetry": 0.03}, "Zn1": {"Vzz_1e21_V_per_m2": null}, "Zn2": {"Vzz_1e21_V_per_m2": null}}}, "ground_state": {"method": "r²SCAN", "program": "dft", "energy_above_hull_meV_per_atom": 30, "magnetic_order": "none"}, "notes_on_the_results": {"notes": ["In 10²¹ V/m², Vzz comes out as +0.18 (asymmetry 0.17) at Zn1 and −0.24 (asymmetry 0.94) at Zn2. That isn't given as a value, since it changes much with the k-points.", "At Cu1, a coarser mesh of k-points changes the gradient by 5%.", "At Cu2, a coarser mesh of k-points changes the gradient by 9%.", "By Löwdin's projections, Cu1's d orbitals hold 9.82 electrons, and dxy + dx²−y² − (dxz + dyz)/2 − dz² is 0.00, with z along the axis of Vzz; Cu2's d orbitals hold 9.82 electrons, and dxy + dx²−y² − (dxz + dyz)/2 − dz² is 0.00, with z along the axis of Vzz; Cu3's d orbitals hold 9.83 electrons, and dxy + dx²−y² − (dxz + dyz)/2 − dz² is +0.01, with z along the axis of Vzz. These counts move charge from anions to cations, so they compare only between sites with like neighbours, and to about 0.03 electron. A positive imbalance makes Vzz more positive, but uneven p orbitals, which aren't counted, often outweigh it.", "At Ag, a coarser mesh of k-points may change the gradient by up to a quarter, or by 0.04 × 10²¹ V/m² where it is small.", "Where the asymmetry is near 1, Vzz's sign and axis say little.", "The remaining notes are on the crystal's structure and ground state.", "The crystal's relaxation began in space group C2/m with 12 atoms in the primitive cell, and ended within 0.03 Å of the higher symmetry of space group Cmmm."]}, "run_times": {"this_property": ["r²SCAN single point with electric field gradients (12 atoms, 1,152 k-points): 15 s on 16 vCPUs (AMD EPYC).", "r²SCAN single point with electric field gradients (12 atoms, 540 k-points): 80 s on 4 vCPUs (Intel Xeon).", "r²SCAN single point (12 atoms, 540 k-points): 1.7 min on 4 vCPUs (Intel Xeon).", "Together these used 16 vCPU-minutes."]}}